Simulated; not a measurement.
{"formula": "Sc4SeS3", "space_group": "Pm-3m", "property": "relaxed structure and formation energy", "method": {"name": "r²SCAN", "program": "dft", "known_error": "On compounds other than oxides and halides in our tests, it missed measured formation enthalpies by 0.06 eV per atom and volumes by 1.6% on average. Its competing phases and elements may have used any of our builds. Put on one zero, their energies agreed within 0.13 meV per atom in nine of ten, but about one magnetic run in fifty ended in another state."}, "notes": ["A learned potential took the relaxation's first steps, and DFT finished it. No distortion of lower symmetry was looked for, except any that an order of spins or orbitals brings, so the crystal may be unstable against one.", "The hull is built from a list of measured and predicted phases of these elements, in the same method. Most of those were relaxed by a learned potential and then loosely by DFT, which in a few left the potential's cell as it was.", "In our tests the cohesive energies of 22 transition metals missed by 0.4 eV per atom on average, and a compound carries its elements' errors in proportion.", "The states at the Fermi level are averaged over about 0.1 eV.", "A label such as Sc1 counts that element's sites, in the structure's order.", "The formation energy is relative to hcp Sc (ferromagnetic in r²SCAN, unlike the real metal; the moments lower that metal by about 40 meV per Sc atom), trigonal Se and orthorhombic S₈."], "structure": {"cell": {"a": 5.277}, "sites": [["Sc", "1a", 0, 0, 0], ["Sc", "3c", 0, 0.5, 0.5], ["Se", "1b", 0.5, 0.5, 0.5], ["S", "3d", 0.5, 0, 0]], "relaxed_in": "r²SCAN", "before_relaxation": {"source": "a calculated one from the Alexandria database", "space_group": "Pm-3m", "cell": {"a": 5.29}, "sites": [["Sc", "1a", 0, 0, 0], ["Sc", "3c", 0, 0.5, 0.5], ["Se", "1b", 0.5, 0.5, 0.5], ["S", "3d", 0.5, 0, 0]]}}, "values": {"formation_energy_eV_per_atom": -2.008, "energy_above_hull_meV_per_atom": 62, "cohesive_energy_eV_per_atom": 5.45, "band_gap_eV": 0.0, "states_at_fermi_level_per_eV_per_atom": 0.54, "unenhanced_sommerfeld_coefficient_mJ_per_K2_per_mol_of_atoms": 1.28, "density_g_per_cm3": 4.01, "volume_Å3_per_atom": 18.36, "magnetic_order": "none", "dimensions_of_bonding": 3, "is_polar": false, "nearest_neighbours_Å": {"Sc–S": 2.64, "Sc–Se": 2.64}, "neighbours": {"Sc1": "6 S at 2.64 Å [ScS₆ octahedron]", "Sc2": "2 Se at 2.64 Å and 4 S at 2.64 Å [ScSe₂S₄ octahedron]", "Se": "6 Sc at 2.64 Å", "S": "6 Sc at 2.64 Å"}, "shortest_distances_of_other_pairs_Å": {"Sc–Sc": 3.73}, "lowest_mixture_of_other_formulas": [{"formula": "ScS", "space_group": "P6_3/mmc", "share_of_atoms": 0.5, "formation_energy_eV_per_atom": -2.123, "structure_is_by_analogy": true}, {"formula": "Sc2SeS", "space_group": "P6_3/mmc", "share_of_atoms": 0.5, "formation_energy_eV_per_atom": -2.017, "structure_is_by_analogy": true}], "energy_above_that_mixture_meV_per_atom": 62}, "notes_on_the_results": {"notes": ["Through its 6 S, Sc1 shares edges with 12 Sc, and corners with 6 Sc (Sc–S–Sc 180°). Through its 2 Se and 4 S, Sc2 shares edges with 12 Sc, and corners with 6 Sc (Sc–Se/S–Sc 180°).", "Another structure of this formula, one built by analogy with a form of Y₄SeS₃, in space group P6_3/mmc, lies 51 meV per atom below the crystal. That structure has a formation energy of −2.059 eV per atom and 18.3 Å³ per atom, and is listed with 16 atoms in its primitive cell. On its own mesh of k-points, that structure's gap is zero in r²SCAN.", "No lower state came from starting with parallel or opposed spins."]}, "run_times": {"relaxation_and_ground_state": ["The learned potential PET-MAD, first guess at the structure, which DFT may not use (8 atoms): 11 s on 4 vCPUs (Intel Xeon).", "r²SCAN single point, 11 runs: from 6 s (8 atoms, 256 k-points, light settings) to 25 s (16 atoms, 128 k-points, spin-polarised, light settings) on 4 vCPUs (AMD EPYC), summing to 2.2 min.", "r²SCAN relaxation (8 atoms, 256 k-points, 4 steps): 10 s on 4 vCPUs (AMD EPYC).", "r²SCAN single point with band energies (8 atoms, 500 k-points, bands at 78 k-points): 13 s on 4 vCPUs (AMD EPYC).", "Together these used 11 vCPU-minutes."]}}